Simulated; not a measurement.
{"material": "amorphous As₄₉Sb₁₆S₂₂Se₁₃", "nominal_atomic_percent": {"As": 49.0, "S": 22.0, "Sb": 16.0, "Se": 13.0}, "how_its_cells_were_made": "A learned potential (a NEP) cooled 6 melts of about 100 atoms (starting temperature 1200 K) at 0.7 K/ps, under 0.3 GPa, and another, PET-MAD, annealed them. VASP, in r²SCAN+rVV10 without spin, then relaxed each glass's atoms and volume at 0 K. The melts were cooled under a load, which was chosen to bring six trial glasses near their measured densities. So fast a quench leaves more disorder than a real glass has, and the composition may really crystallise or unmix.", "cell": "Number 4 of 6. One cell's values scatter about the glass's.", "atoms_in_the_cell": {"As": 50, "S": 22, "Sb": 16, "Se": 13}, "structure": {"method": "A learned potential's quench, last relaxed in r²SCAN+rVV10 by our DFT code.", "cubic_cell_side_angstrom": 13.999, "positions_angstrom": {"As": [[1.92, 9.86, 9.58], [5.61, 13.27, 1.3], [3.53, 11.26, 8.23], [7.15, 10.72, 3.36], [11.32, 8.83, 11.96], [13.31, 5.8, 12.89], [0.42, 13.66, 7.48], [6.39, 9.83, 8.97], [2.92, 1.93, 13.92], [5.1, 8.27, 5.55], [13.23, 11.67, 8.3], [10.87, 12.23, 4.33], [10.12, 12.3, 11.3], [2.79, 7.54, 0.45], [5.97, 8.51, 3.21], [10.92, 10.92, 0.9], [13.17, 1.83, 4.78], [12.49, 13.8, 3.32], [7.52, 6.8, 12.42], [11.07, 5.45, 11.78], [5.19, 4.83, 0.04], [5.96, 2.68, 4.68], [13.39, 0.35, 13.61], [6.22, 2.93, 1.26], [8.54, 8.96, 10.02], [7.11, 11.32, 0.93], [4.39, 0.67, 5.87], [7.41, 7.9, 6.4], [4.35, 5.84, 5.3], [2.26, 13.26, 9.07], [6.66, 6.68, 0.79], [1.37, 0.33, 1.06], [9.21, 12.69, 1.09], [0.49, 9.66, 7.51], [0.65, 11.86, 10.37], [12.95, 10.87, 4.86], [7.22, 4.22, 3.15], [2.45, 6.55, 6.84], [8.06, 7.42, 4.01], [5.15, 8.57, 0.3], [9.36, 8.97, 0.94], [8.16, 10.81, 11.63], [10.96, 7.05, 1.22], [7.4, 10.35, 6.73], [0.31, 12.2, 3.21], [12.77, 7.99, 13.83], [11.07, 2.02, 9.94], [9.3, 9.45, 3.38], [11.86, 11.15, 12.62], [13.13, 6.49, 5.88]], "S": [[12.81, 8.61, 10.26], [1.36, 1.57, 4.52], [0.04, 4.43, 5.92], [5.59, 13.08, 4.85], [2.97, 4.72, 10.44], [11.09, 9.19, 6.88], [1.9, 9.22, 1.67], [2.39, 2.48, 7.69], [9.22, 3.22, 3.14], [10.86, 3.15, 11.95], [1.77, 3.89, 0.33], [2.17, 1.56, 11.82], [10.88, 3.65, 8.41], [0.11, 6.15, 2.38], [5.46, 4.18, 8.12], [3.79, 7.58, 8.29], [9.99, 5.53, 13.8], [8.23, 5.94, 9.55], [5.26, 0.51, 7.86], [3.48, 6.19, 3.21], [8.08, 4.25, 6.28], [13.29, 1.58, 9.93]], "Sb": [[2.54, 12.15, 13.95], [8.69, 0.67, 6.69], [10.09, 3.02, 5.61], [11.1, 6.85, 7.7], [4.13, 2.45, 9.38], [0.65, 6.97, 10.86], [11.59, 1.33, 1.29], [13.91, 2.54, 12.14], [8.1, 3.74, 8.72], [1.1, 7.97, 3.67], [1.71, 4.3, 2.82], [9.63, 10.63, 8.22], [1.25, 4.59, 8.28], [7.52, 0.51, 4.11], [5.04, 5.98, 9.83], [1.84, 13.23, 5.24]], "Se": [[3.86, 11.84, 2.18], [5.6, 8.26, 11.89], [6.77, 12.0, 10.02], [2.17, 8.51, 12.33], [4.41, 2.32, 2.78], [12.66, 9.03, 3.39], [10.84, 6.05, 5.23], [6.66, 4.52, 12.1], [12.76, 3.19, 2.78], [2.37, 10.5, 6.21], [4.73, 13.22, 13.03], [9.36, 13.83, 12.96], [10.9, 13.24, 6.49]]}}, "density": {"method": "The volume that VASP's r²SCAN+rVV10 gave after the learned potential's quench.", "known_error": "It was about 4% under the measured density in 32 chalcogenide glasses and films.", "g_per_cm3": 4.5}, "thermal_conductivity": {"method": "Calculated by the harmonic theory of Allen and Feldman, in r²SCAN+rVV10 without spin, by our plane-wave PAW DFT code. That relaxed the cell's atoms again at its volume, to 0.003 eV/Å, and found its force constants by perturbation theory, at 300 eV and Γ. They were interpolated to 4×4×4 wavevectors, with the long-ranged forces of the Born charges. A mode's diffusivity sums its couplings to the others by the heat flux, and we gave that sum's delta function a Gaussian's standard deviation of 0.46 meV, which is four spacings of the lower half of the modes. The modes have Bose–Einstein statistics, and the structure is frozen at every temperature. Anharmonicity, the long free paths of sound waves, any electrons' heat and a film's interfaces are left out.", "known_error": "It usually reads low, and it failed its check on changes. For about 35 chalcogenide glasses and films at room temperature, it gave a median of about 0.75 of the measured value, and 0.6 to 1.15 for eight in ten. Most bulk selenides read about 0.7, as did Ge₂Sb₂Te₅, the best-measured film, while one laboratory's films and two Te-rich glasses mostly read high. It followed the changes among bulk Ge–Ga–Se glasses, but among like tellurides it did worse than assuming none. Other temperatures are unchecked, and many such glasses soften or crystallise below 600 K.", "at_300_k_w_per_m_k": 0.15, "along_x_y_and_z_at_300_k_w_per_m_k": [0.159, 0.135, 0.156], "by_temperature_w_per_m_k": {"100 K": 0.133, "150 K": 0.143, "200 K": 0.147, "250 K": 0.149, "300 K": 0.15, "400 K": 0.151, "500 K": 0.152, "600 K": 0.152}}, "dielectric_response": {"method": "Perturbation theory in r²SCAN+rVV10 by our DFT code, on one shifted k-point, with the ions' part from the harmonic modes at Γ. One soft mode can dominate that part in a cell.", "known_error": "These weren't checked against measurements, and defect levels in a quenched cell's gap can inflate them. In 99 chalcogenide cells the electronic constant was a median 6% above that of a method in VASP, and the static one 9%. In this cell, the program warned that the k-points may be too few for this response.", "electronic_dielectric_constant": 12.8, "static_dielectric_constant": 21.8, "mean_born_charges_e": {"As": 0.55, "S": -2.28, "Sb": 2.59, "Se": -1.44}}, "run_times": ["r²SCAN+rVV10 relaxation, perturbation theory with a field and Allen–Feldman sums in our DFT code (101 atoms): 832 s on 16 vCPUs (AMD EPYC)."]}